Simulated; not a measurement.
{"formula": "SrSeO3", "space_group": "Pnma", "property": "Seebeck coefficient against doping and temperature", "of": {"carriers": "electrons"}, "method": {"name": "Boltzmann equation at a constant relaxation time, on HSE06's bands with spin–orbit coupling, as our own script fitted them to its levels and r²SCAN's", "program": "The DFT code and BoltzTraP2 26.3.1", "known_error": "In our only tests with gaps over 1 eV in r²SCAN, on three oxides and TiCoSb, whose gaps reach 2.2 eV, it fell short of all 14 measured coefficients, typically by a third. Our checks add no k-points between the lines that a note describes, so a value can occasionally be off by several times what they show, above all where many bands cross near an edge, as in a supercell."}, "notes": ["Each mass is that of one parabolic band with as many electrons and the same conductivity or Seebeck coefficient.", "The values without an axis are for grains of all orientations side by side.", "While one sign of carrier conducts, the coefficient depends on how the relaxation time changes with energy, and not on its length. The second set of values has scattering in proportion to the density of states, which in doped crystals missed measurements by more, nearly always falling short, and sometimes had the wrong sign.", "Doping only moves the Fermi level in the static crystal's bands, which is crude at 10²¹ per cm³. Phonon drag and polarons are left out, and whether the crystal can be so doped or so heated isn't calculated.", "The remaining notes are on the crystal's structure and ground state.", "The gap in r²SCAN is typically 20 to 30% too narrow, by our tests."], "caution": "Some of these results are doubtful; see the notes after them.", "values": {"net_doping_per_cm3": [1e+18, 1e+19, 1e+20, 1e+21], "seebeck_coefficient_microvolt_per_K": {"300 K": [-713, -514, -316, -118], "600 K": [-762, -564, -365, -164], "900 K": [-788, -590, -391, -190]}, "seebeck_coefficient_with_scattering_by_density_of_states_microvolt_per_K": {"300 K": [-720, -522, -326, -134], "600 K": [-773, -575, -376, -173], "900 K": [-795, -597, -398, -195]}, "seebeck_coefficient_by_axis_microvolt_per_K": {"a": {"300 K": [null, null, null, null], "600 K": [null, null, null, null], "900 K": [null, null, null, null]}, "b": {"300 K": [-710, -512, -314, -124], "600 K": [-772, -574, -375, -177], "900 K": [-804, -606, -407, -208]}, "c": {"300 K": [-717, -519, -320, -116], "600 K": [-758, -560, -361, -157], "900 K": [-780, -581, -382, -179]}}, "conductivity_over_relaxation_time_1e18_per_ohm_m_s": {"300 K": [0.01, 0.1, 1.0, 10], "600 K": [0.0099, 0.099, 0.99, 9.7], "900 K": [0.0096, 0.096, 0.95, 9.4]}, "conductivity_over_relaxation_time_by_axis_1e18_per_ohm_m_s": {"a": {"300 K": [null, null, null, null], "600 K": [null, null, null, null], "900 K": [null, null, null, null]}, "b": {"300 K": [0.011, 0.11, 1.0, 10], "600 K": [0.01, 0.1, 1.0, 11], "900 K": [0.011, 0.11, 1.1, 11]}, "c": {"300 K": [0.017, 0.17, 1.7, 17], "600 K": [0.017, 0.17, 1.6, 16], "900 K": [0.015, 0.15, 1.5, 15]}}, "fermi_level_above_the_conduction_band_bottom_eV": {"300 K": [-0.16, -0.1, -0.04, 0.05], "600 K": [-0.36, -0.24, -0.12, 0.03], "900 K": [-0.56, -0.39, -0.21, 0.0]}, "conductivity_mass_in_electron_masses": {"300 K": [2.7, 2.7, 2.7, 2.8], "600 K": [2.8, 2.8, 2.8, 2.9], "900 K": [2.9, 2.9, 3.0, 3.0]}, "seebeck_mass_in_electron_masses": {"300 K": [5.5, 5.5, 5.4, 4.4], "600 K": [4.0, 4.0, 4.0, 3.5], "900 K": [3.3, 3.3, 3.2, 2.9]}, "highest_power_factor_over_relaxation_time_1e10_W_per_m_K2_s": {"300 K": 16, "600 K": 26, "900 K": 34}, "doping_at_that_power_factor_per_cm3": {"300 K": 5e+20, "600 K": 8e+20, "900 K": 1e+21}, "seebeck_coefficient_at_that_power_factor_microvolt_per_K": {"300 K": -174, "600 K": -181, "900 K": -190}, "gap_of_these_bands_eV": 5.31}, "structure": {"cell": {"a": 12.519, "b": 5.475, "c": 4.467}, "sites": [["Sr", "4c", 0.1498, 0.25, 0.0279], ["Se", "4c", 0.421, 0.25, 0.9983], ["O", "4c", 0.4452, 0.25, 0.6241], ["O", "8d", 0.1647, 0.5103, 0.5331]], "relaxed_in": "r²SCAN", "starting_structure": "a calculated one from the Materials Project"}, "ground_state": {"method": "r²SCAN", "program": "dft", "energy_above_hull_meV_per_atom": 0, "magnetic_order": "none"}, "notes_on_the_results": {"notes": ["The bands are r²SCAN's, corrected by a fit to HSE06's own levels at 38 k-points. Near the edges the fit misses a point that is left out of it by about 1 meV, on average.", "The bands have a gap of 5.31 eV, against a gap of 4.40 eV in r²SCAN with spin–orbit coupling.", "The sums count the calculated bands' states within 1.2 eV of the band edges, with BoltzTraP2's limit on the Fermi function's argument (fd._FD_XMAX) set to 60. For the second set, our script finds the mean squared velocity at each energy in bins of 0.005 meV, on up to eight randomly shifted k-meshes.", "BoltzTraP2 interpolated the bands from 630 k-points that symmetry leaves distinct, and misses further points near the edges by about 1 meV. The crystal's lattice planes lie up to 12.5 Å apart, so each k-point near a band edge was put on a line of 16 across the zone, at right angles to those planes. As a check, the sums were repeated with lines of half as many, and with a Fourier series that is smoother from one line to the next, each time with other random shifts. That changes the given tables of Seebeck coefficients and conductivities by 2% or less, with a coefficient's size taken as at least 86 μV/K and at most 500. Any that it changes by over 5%, or doesn't give, is null, as is an axis's coefficient wherever its conductivity is. So is any mass or power factor that rests on one, or itself changes by over 10%, or whose best doping isn't settled.", "The highest power factor is sought among the dopings of 10¹⁷ to 10²¹ per cm³ that give the coefficient the carriers' own sign, and leave the Fermi level within 0.5 eV of the gap. At 900 K it is still rising at one of those limits."]}, "run_times": {"this_property": ["r²SCAN+SOC single point with band energies, 6 runs (20 atoms, 40 k-points): from 14 s (bands at 4 k-points) to 46 s (bands at 54 k-points) on 16 vCPUs (AMD EPYC), summing to 3.0 min.", "Gaussian-process model of a hybrid's correction to the bands, 3 runs: 1 to 2 s each on 4 vCPUs (AMD EPYC), summing to 5 s.", "HSE06+SOC single point with band energies, 4 runs (20 atoms, 18 k-points, light settings): from 56 s (bands at 6 k-points) to 77 s (bands at 9 k-points) on 32 vCPUs (AMD EPYC), summing to 4.7 min.", "r²SCAN+SOC single point with band energies, 6 runs (20 atoms, 40 k-points): from 46 s to 2.5 min (both of those: bands at 83 k-points) on 16 vCPUs (Intel Xeon), summing to 9.5 min.", "BoltzTraP2, band interpolation and Boltzmann transport, 3 runs (20 atoms, 16 bands): from 24 s (342 irreducible k-points) to 38 s (630 irreducible k-points) on 4 vCPUs (Intel Xeon), summing to 96 s.", "Together these used 5.9 vCPU-hours."]}}